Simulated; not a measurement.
{"formula": "W3Te2Se4", "space_group": "P-6m2", "property": "point defect", "of": {"defect": "interstitial Te"}, "method": {"name": "HSE06 supercell at one k-point, with the atoms held where r²SCAN+rVV10 left them after a search in PBEsol, and corrected for its size", "program": "VASP 6.6.1, with our DFT code for the band gap and the permittivities, and pydefect 0.10.1 for the correction"}, "notes": ["Charges from 0 to −2 were calculated, in a supercell of 81 atoms whose images lie 10.1 Å apart. There, at one mean-value k-point, away from Γ, VASP relaxed 14 defect structures with PBEsol, and then, with r²SCAN+rVV10, the best at each charge that the defect held. A relaxation stops, often at its first step in the second functional, once it is predicted to gain under 4 meV more in the first or 8 meV in the second, and that gain is counted. One that runs out of steps may have up to 50 meV left. The size correction (after Kumagai and Oba) uses a static permittivity of 6.0 to 16.1 by axis.", "Only its likeliest places were calculated, so a lower one may have been missed. Only the nearest neighbours are listed, so longer bonds may be left out.", "The remaining notes are on the crystal's structure and ground state.", "Without spin–orbit coupling, a narrow gap in r²SCAN+rVV10 of a compound of Sb, Te, Hg or Tl can be too wide as well as too narrow.", "With spin–orbit coupling a gap in r²SCAN+rVV10 is usually too narrow, so it needn't be nearer the real one than the gap without."], "caution": "Some of these results are doubtful; see the notes after them.", "values": {"host_band_gap_eV": 1.09, "stable_charges": [0], "further_charges_may_be_stable": true, "transition_levels": []}, "structure": {"cell": {"a": 3.373, "c": 20.91}, "sites": [["W", "1a", 0, 0, 0], ["W", "2h", "1/3", "2/3", 0.3295], ["Te", "2h", "1/3", "2/3", 0.0893], ["Se", "2g", 0, 0, 0.251], ["Se", "2g", 0, 0, 0.4079]], "relaxed_in": "r²SCAN+rVV10", "starting_structure": "a calculated one from the Alexandria database"}, "ground_state": {"method": "r²SCAN+rVV10", "program": "our DFT code", "energy_above_hull_meV_per_atom": 50, "magnetic_order": "none"}, "notes_on_the_results": {"notes": ["VASP then ran HSE06 on one of the defect's structures and on the perfect cell, with the atoms held. Those are the states that were stable in r²SCAN or might become so, and the hybrid hasn't tested any other charge. The valence-band top is the perfect cell's highest level, moved by r²SCAN's step from its k-point to the true top, and the gap of 1.1 eV is HSE06's by our DFT code. These values leave out spin–orbit coupling, which narrows the ground state's gap by 0.24 eV.", "The defect is neutral at every Fermi level, with no level found in the gap. No positive state was found to be stable in the gap. No negative state was found to be stable in the gap.", "Counting from the valence-band top, the study from r²SCAN+rVV10's energies, in the same gap, has no level in the gap.", "At a charge of 0, it has 3 W at 2.72 Å, and 18 Se atoms have moved 2.0 to 2.5 Å off their sites.", "At a charge of 0 at least one starting structure didn't settle, or rearranged the whole cell, and is left out. No run was made at a positive charge, since the search stops where PBEsol shows no level of the defect's own for more holes, so such a state isn't ruled out."], "on_the_method": {"known_error": "This sort of defect wasn't checked systematically, but donors' levels deeper than 0.1 eV were 0.3 eV from measured ones on average, and anion vacancies' 0.5 eV."}}, "run_times": {"this_property": ["Our DFT code, r²SCAN single point, 2 runs (9 atoms): 12 s (98 k-points) and 16 s (242 k-points) on 4 vCPUs (AMD EPYC).", "Our DFT code, r²SCAN single point with band energies, 2 runs (9 atoms, 98 k-points): 12 s (bands at 6 k-points) and 16 s (bands at 39 k-points) on 4 vCPUs (AMD EPYC).", "Our DFT code, HSE06 single point with band energies (9 atoms, 128 k-points, bands at 3 k-points): 1.8 min on 16 vCPUs (AMD EPYC).", "Our DFT code, r²SCAN single point with band energies (9 atoms, 162 k-points, bands at 4 k-points): 12 s on 4 vCPUs (AMD EPYC).", "Our DFT code, r²SCAN DFPT Γ-point phonons, permittivity and Born charges with their ground state (9 atoms, 242 k-points, further k-points of its own for the field's response): 75 s on 16 vCPUs (AMD EPYC).", "pydefect, finite-size charge corrections, 6 runs: 3 to 4 s each on 4 vCPUs (AMD EPYC), summing to 20 s.", "Its runs, timed or not, include those on the perfect crystal, and the semilocal search for the defect's structures."]}}